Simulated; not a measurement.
{"film": "amorphous In–Ga–Zn oxide (In:Ga:Zn = 10:1:1)", "defect": "one H in an oxygen vacancy", "method": "Plane-wave PAW DFT in VASP 6.6.1, with the potentials In_d, Ga_d_GW, Zn, O and H, at 450 eV, in a periodic amorphous cell of about 72 metal atoms, made self-consistent at the one k-point (¼, ¼, ¼). Each run begins with a rough one in PBEsol, which in a charged cell gives a BRMIX warning, as it starts from neutral atoms. Every run is a single point at a structure that r²SCAN relaxed in our DFT code, in a cell that a learned potential had quenched. A defect's structure is a minimum from a search about one site. It needn't be the lowest there, nor its charge the stable one. The cell has one defect for about 100 O, and a uniform background cancels any charge. Its O are matched to the perfect film's by the least movement, which also names any vacant site, and a distance from the defect is from the nearest of that site and its H. r²SCAN and LAK are meta-GGAs, and HSE06 is a screened hybrid. A quadrupole coupling, as NMR sees it, is C_Q = eQV_zz/h, where V_zz is the largest principal value in size of the electric field gradient at the nucleus, with the atoms at rest and no spin. η is that tensor's asymmetry, from 0 to 1, and near 1 the sign of C_Q means little. Q is 2.85783 for ²H, −25.58 for ¹⁷O, 772 for ¹¹⁵In, 107 for ⁷¹Ga and 122 for ⁶⁷Zn, in mb (Pyykkö, Mol. Phys. 116, 1328, 2018), the last good to 8%. The cores are frozen, so their polarisation is left out. The atoms described are any H, any hydroxyl's O, the nearest metal to any H on metal and, where electrons are trapped, the nearby metal or pair of metals whose spheres gain most s electrons in r²SCAN. Beside an H, those must also match the metals that hold the electrons in our DFT code. If that leaves no O or no metal, the most changed one is added, which is that within 4 Å whose 1s level the defect moves most, up or down. In, Ga and Zn count as bonded to O within 2.65, 2.35 and 2.5 Å, and to H within 2.45, 2.2 and 2.25, and H to O within 1.3.", "film's_making": "The film is modelled by 7 cubic, periodic and stoichiometric cells of 177 atoms, with no surface and no hydrogen of their own. A learned potential cooled each from a melt, at 30 K/ps from 1,900 to 700 K, at no pressure. Most compositions were cooled more slowly, but those like this one then tend to crystallise. 1 more of this film's cells was dropped for beginning to crystallise. r²SCAN relaxed the cells to zero pressure, though a cube keeps a shear stress of about 1 GPa, and aged them: it put a vacancy (neutral, and +2) or a proton at each O, or a hydride beside each metal atom, relaxed, undid that and relaxed again, and kept any form that was over 0.04 eV lower with no O–O or metal–metal bond. A wider search can still find lower ones. A sputtered or ALD film isn't made so, and its structure may differ.", "known_errors": "Against PySCF's r²SCAN with all electrons in 11 small molecules, the gradients at In, Ga and Zn were on average 10 to 12% too small with the usual potentials, and 2 to 4% with semicore ones, which free the next s and p shells. With either they were about 4% too small at O, and 3% too large at H. In four cells of amorphous InGaZnO₄, semicore potentials raised In's by 10%, Ga's by 9% and Zn's by 4%. No value here is corrected for that. In five defects' cells with the usual potentials, a cutoff of 600 eV or four k-points moved an element's in r²SCAN by under 1% on average. No larger cell was tried, and no second code has repeated a film.", "lab_check": "Against seven measured couplings of Zn, Ga and O in crystalline oxides and hydroxides, r²SCAN's median miss was 20%, which misses our bar of 15%, LAK's 20% and HSE06's 18%. r²SCAN's were 20 to 26% too small at three Ga, 43% at the one Zn, and up to 17% too large at three O. With semicore potentials, which we tried afterwards, its median miss was 18%. We found none at In or H, or in a film.", "series": "Quadrupole couplings: single H atoms in oxygen vacancies in amorphous In–Ga–Zn oxide (In:Ga:Zn = 10:1:1)", "cell": {"name": "cell 3, site 85", "atoms_with_no_defect": "In60 Ga6 Zn6 O105", "side_Å": 13.24, "film's_density_g/cm³": 6.57}, "charge": "+1", "hydrogen_is": "H on metal", "metals_about_the_vacant_site_in_the_perfect_film": "In4", "atoms_within_4_Å_of_the_defect_or_described_below,_by_their_numbers_in_this_cell,_xyz_in_Å": "the vacant site: -0.30 -0.10 -0.53; H 176: 0.00 0.00 0.00; O 118: -1.19 0.60 -1.95; In 28: -0.26 -0.98 1.54; In 31: 0.66 1.74 -0.87; In 18: -2.49 -0.76 -0.97; In 41: 0.19 -0.98 -2.92; O 146: 1.46 0.52 -2.37; O 94: -0.42 0.92 2.49; O 105: -1.76 -2.11 0.54; O 128: 2.19 1.55 0.74; O 79: 1.72 -1.59 1.58; O 96: 0.99 -2.60 -1.49; O 88: -3.03 0.78 0.28; O 132: -1.56 -2.07 -2.43; O 161: -0.47 3.05 0.37; In 12: -2.07 2.15 1.58; In 3: -0.96 -3.54 -0.99; In 32: 1.44 1.93 2.72; In 50: 3.48 -0.18 1.35; In 49: -1.65 1.87 -3.49; O 119: -0.27 3.24 -2.36; In 39: 2.30 -3.14 0.09", "nuclei": [{"nucleus": "²H of atom 176", "is": "an H on metal", "neighbours_(and_how_many_O_each_metal_has)": "In at 1.84 Å (4 O), In at 2.05 Å (6 O); nearest O at 2.36 and 2.69 Å", "C_Q_MHz": {"r²SCAN": 0.059, "LAK": 0.062, "HSE06": 0.061}, "η": {"r²SCAN": 0.16, "LAK": 0.17, "HSE06": 0.16}}, {"nucleus": "¹⁷O of atom 88", "is": "the most changed O within 4 Å", "neighbours_(and_how_many_O_each_metal_has)": "In at 2.06 Å (5 O), In at 2.11 Å (5 O), In at 2.11 Å (6 O)", "from_the_defect_Å": 2.98, "in_the_perfect_film": "In at 2.09 Å (6 O), In at 2.09 Å (6 O), In at 2.21 Å (6 O)", "moved_from_there_Å": 0.37, "in_the_perfect_film_in_r²SCAN": {"C_Q_MHz": -4.2, "η": 0.86}, "C_Q_MHz": {"r²SCAN": 5.46, "LAK": 5.08, "HSE06": 5.72}, "η": {"r²SCAN": 0.66, "LAK": 0.67, "HSE06": 0.64}}, {"nucleus": "¹¹⁵In of atom 28", "is": "the nearest metal to an H on metal", "neighbours": "O at 2.08, 2.13, 2.13 and 2.27 Å; H at 1.84 Å; nearest metal In at 3.31 Å", "from_the_defect_Å": 1.84, "in_the_perfect_film": "O at 2.07, 2.10, 2.11, 2.17 and 2.36 Å; nearest metal In at 3.17 Å", "moved_from_there_Å": 0.11, "in_the_perfect_film_in_r²SCAN": {"C_Q_MHz": -131, "η": 0.73}, "C_Q_MHz": {"r²SCAN": 72, "LAK": 72, "HSE06": 75}, "η": {"r²SCAN": 0.44, "LAK": 0.45, "HSE06": 0.5}}], "other_atoms_within_4_Å": {"columns": "the atom (and its neighbours), its distance from the defect in Å, C_Q in MHz in the perfect film in r²SCAN, the same here in r²SCAN, LAK and HSE06, and η here in r²SCAN", "rows": ["O 118 (In4) 1.81 -3.11 -2.49 -2.29 -2.67 0.93", "In 31 (6 O and 1 H, was 6 O) 2.05 -141 -218 -218 -230 0.57", "In 18 (5 O, was 6 O) 2.33 232 -193 -191 -202 0.68", "In 41 (6 O) 2.59 -273 233 232 245 0.72", "O 146 (In3) 2.62 3.70 5.15 4.62 5.49 0.34", "O 94 (In4) 2.69 2.11 2.27 2.23 2.31 0.75", "O 105 (In4) 2.71 1.23 -1.28 -1.18 -1.37 0.79", "O 128 (In4) 2.78 1.28 1.87 1.76 1.98 0.80", "O 79 (In3Zn) 2.83 -2.80 -2.71 -2.57 -2.87 0.56", "O 96 (In4) 2.97 -1.82 2.08 1.93 2.18 0.88", "O 132 (In4) 3.00 -1.92 1.53 1.44 1.60 0.82", "O 161 (In4) 3.11 -2.64 -2.47 -2.33 -2.57 0.67", "In 12 (6 O) 3.37 148 192 191 202 0.21", "In 3 (6 O) 3.54 -132 -144 -142 -151 0.53", "In 32 (4 O, was 5 O) 3.63 -232 -295 -291 -312 0.48", "In 50 (6 O) 3.73 79 154 152 163 0.07", "In 49 (6 O, was 5 O) 3.80 -282 -350 -349 -370 0.91", "O 119 (In4) 3.81 2.56 2.95 2.81 3.04 0.32", "In 39 (6 O) 3.90 234 202 201 213 0.71"]}, "run_times": ["r²SCAN ground state, with core levels and field gradients, in VASP, 2 runs (177 atoms): 599 to 698 s each on 16 vCPUs (AMD EPYC, Intel Xeon).", "LAK ground state, with core levels and field gradients, in VASP (177 atoms): 860 s on 16 vCPUs (AMD EPYC).", "HSE06 ground state, with core levels and field gradients, in VASP (177 atoms): 2,025 s on 16 vCPUs (AMD EPYC)."]}